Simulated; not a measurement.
{"formula": "TaOI2Br", "space_group": "C2/m", "property": "relaxed structure and formation energy", "method": {"name": "r²SCAN+rVV10", "program": "dft", "known_error": "On crystals of molecules or chains in our tests, it missed measured formation enthalpies by 0.07 eV per atom and volumes by 3% on average. Its competing phases and elements may have used any of our builds. Put on one zero, their energies agreed within 0.13 meV per atom in nine of ten, but about one magnetic run in fifty ended in another state."}, "notes": ["The values with spin–orbit coupling rest on a further run, with no atom moved. All the others leave it out.", "The hull is built from a list of measured and predicted phases of these elements, in the same method. Most of those were relaxed by a learned potential and then loosely by DFT, which in a few left the potential's cell as it was.", "In our tests the cohesive energies of 22 transition metals missed by 0.4 eV per atom on average, and a compound carries its elements' errors in proportion.", "A label such as I1 counts that element's sites, in the structure's order.", "The formation energy is relative to bcc Ta, O₂ molecules, solid I₂ and solid Br₂.", "Our list of phases has no other structure of this formula, so none was compared.", "The gap of a halide in r²SCAN+rVV10 is typically 25 to 35% too narrow, by our tests."], "values": {"formation_energy_eV_per_atom": -1.387, "energy_above_hull_meV_per_atom": 7, "cohesive_energy_eV_per_atom": 4.5, "band_gap_eV": 1.37, "gap_is_direct": false, "least_direct_gap_eV": 1.38, "density_g_per_cm3": 6.04, "volume_Å3_per_atom": 29.2, "magnetic_order": "none", "formation_energy_with_spin_orbit_eV_per_atom": -1.38, "band_gap_with_spin_orbit_eV": 1.3, "least_direct_gap_with_spin_orbit_eV": 1.3, "dimensions_of_bonding": 1, "is_polar": false, "nearest_neighbours_Å": {"Ta–O": 1.93, "Ta–Br": 2.44, "Ta–I": 2.66}, "neighbours": {"Ta": "2 O at 1.93 Å (171° apart), 1 Br at 2.44 Å and 3 I (1 at 2.66 and 2 at 2.91 Å) [TaO₂BrI₃ octahedron, angles 81 to 101°]", "O": "2 Ta at 1.93 Å (171° apart)", "I1": "2 Ta at 2.91 Å (99° apart)", "I2": "1 Ta at 2.66 Å", "Br": "1 Ta at 2.44 Å"}, "shortest_distances_of_other_pairs_Å": {"Ta–Ta": 3.85}, "lowest_mixture_of_other_formulas": [{"formula": "TaI5", "space_group": "Pnma", "share_of_atoms": 0.4, "formation_energy_eV_per_atom": -0.528, "structure_is_from": "the Materials Project"}, {"formula": "TaOBr3", "space_group": "P4_2/mnm", "share_of_atoms": 0.333, "formation_energy_eV_per_atom": -1.65, "structure_is_by_analogy": true}, {"formula": "TaO2I", "space_group": "Cmcm", "share_of_atoms": 0.267, "formation_energy_eV_per_atom": -2.373, "structure_is_by_analogy": true}], "energy_above_that_mixture_meV_per_atom": 7}, "structure": {"cell": {"a": 14.419, "b": 3.845, "c": 12.518, "beta": 122.71}, "sites": [["Ta", "4i", 0.1333, 0, 0.2034], ["O", "4i", 0.3745, 0, 0.8111], ["I", "4i", 0.1065, 0, 0.9557], ["I", "4i", 0.3506, 0, 0.313], ["Br", "4i", 0.118, 0, 0.3879]], "relaxed_in": "r²SCAN+rVV10", "before_relaxation": {"source": "a calculated one, made by putting other elements into a structure from the Materials Project or the Crystallography Open Database and relaxing it with the learned potential PET-OMat", "space_group": "C2/m", "cell": {"a": 15.413, "b": 3.881, "c": 13.133, "beta": 121.06}, "sites": [["Ta", "4i", 0.12, 0, 0.1919], ["O", "4i", 0.3879, 0, 0.8237], ["I", "4i", 0.1004, 0, 0.9576], ["I", "4i", 0.3208, 0, 0.2928], ["Br", "4i", 0.1041, 0, 0.3682]]}}, "notes_on_the_results": {"notes": ["DFT reaches this structure both by itself and after a learned potential has taken the relaxation's first steps. No distortion of lower symmetry was looked for, except any that an order of spins or orbitals brings, so the crystal may be unstable against one.", "Through its 2 O, 3 I and 1 Br, Ta shares an edge with 1 Ta, and corners with 2 Ta (Ta–O–Ta 171°).", "The strongest bonds, judged by their lengths, form chains, and the shortest contact between those is Br–Br at 3.81 Å.", "No moments survive from a start with parallel spins.", "The band gap is indirect, from the zone-boundary point k = (1, 0, −0.5) to a point near k = (0.21, 0.02, 0.05). The least direct gap lies at a point near k = (0.28, 0, −0.04). Here k is in the reciprocal axes of the conventional cell."]}, "run_times": {"relaxation_and_ground_state": ["The learned potential PET-MAD, first guess at the structure, which DFT may not use (10 atoms): 24 s on 4 vCPUs (AMD EPYC).", "r²SCAN+rVV10 single point, 3 runs (10 atoms): from 11 s (20 k-points) to 29 s (36 k-points, spin-polarised) on 4 vCPUs, summing to 52 s.", "r²SCAN+rVV10 relaxation, 2 runs (10 atoms): 22 s (20 k-points, 7 steps) and 42 s (36 k-points, 8 steps) on 4 vCPUs (Intel Xeon).", "r²SCAN+rVV10 relaxation (10 atoms, 20 k-points, 2 steps): 4 s on 16 vCPUs (AMD EPYC).", "r²SCAN+rVV10 relaxation (10 atoms, 135 k-points, 4 steps): 4 s on one H100 GPU.", "r²SCAN+rVV10 single point with band energies, 3 runs (10 atoms, 36 k-points): from 26 s (bands at 100 k-points) to 32 s (bands at 15 k-points) on 4 vCPUs, summing to 84 s.", "r²SCAN+rVV10+SOC single point with band energies (10 atoms, 20 k-points, bands at 13 k-points): 14 s on 4 vCPUs (AMD EPYC 9R45).", "Together these used 17 vCPU-minutes and 4 s of an H100."]}}